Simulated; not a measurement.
{"property": "adsorption energy", "adsorbate": "AcOH", "adsorbate_name": "acetic acid", "adsorbate_formula": "C2H4O2", "surface": "bare bixbyite Y₂O₃(111)", "series": ["Adsorption of AcOH on bare oxides, changing the oxide", "Adsorption of AcOH on bixbyite Y₂O₃(111), changing how the surface is ended"], "definition": "The energy of the slab with one adsorbate, less those of the relaxed clean slab and the free adsorbate, so that a negative one means binding. It has no zero-point, thermal or spin–orbit term.", "method": "Plane-wave PAW DFT, with a dipole correction and Gaussian smearing of 0.01 eV, extrapolated to none. r²SCAN+rVV10 relaxed the slabs at a cutoff of 570 eV with the Γ point. rev-vdW-DF2, RPBE-D3, HSE06-D3 and ωB97M-V are self-consistent single points on those structures, at 510 eV (570 for ωB97M-V). D3 is the dftd3 library's, with zero damping for RPBE and Becke–Johnson damping for HSE06. The free adsorbate is in a box, at Γ. The DFT code's cutoffs are the middle of a smooth edge, and its single points have its search for lower electronic states. The slab's runs have no spin, and that with the adsorbate was tested for a magnetic state.", "slab": "The slab was cut from the bulk crystal, with 3 trilayers, of which the lowest is held. Its back is bare and relaxed. Its cell has 72 O and 48 Y, and one adsorbate on one side, which is 0.52 per nm².", "search": "The learned potential PET-MAD with D3 and another learned potential proposed poses from 240 starts and 48 further moves. DFT took a few steps in 13 trials, and went on to relax 7. The search was for the whole molecule, and didn't look for its reactions, whose products may lie much lower. Starts were put in contact, so a barrier may lie between the gas and a structure here.", "known_errors": "Against 25 measured energies of small molecules on bare MgO, TiO₂ and ZnO, r²SCAN+rVV10 passed our check. It missed them by 0.12 eV on average (20% of their mean), always binding too strongly, and changes between like cases by 0.08 eV (23%). The other methods' errors in the energies were 9% in rev-vdW-DF2, 17% in RPBE-D3, 24% in HSE06-D3 and 19% in ωB97M-V. In 76 adsorptions of molecules on silicon and, less often, its oxide and nitride, mostly weak ones, the mean differences from our values corrected to CCSD(T) were 8% (0.05 eV) for r²SCAN+rVV10, 10% for rev-vdW-DF2, 12% for ωB97M-V, 15% for RPBE-D3 and 17% for HSE06-D3. In 70 random cases, two searches that were at least as thorough as this one differed by over 0.05 eV in five (by up to 1.2 eV, or about 50%), and in a sixth only one of them found a minimum with the molecule whole. So a lower structure is missed in a few per cent or more. In 25 cases, 1.3 to 2 times the area moved the energy by 0.02 eV on average (1%), and 0.19 at most. In 27 cases on nine crystalline faces, a slab half as thick again moved it by 0.01 eV on average (1%) and 0.08 at most, but on rutile TiO₂(110) the thickness moved it by up to 0.3 eV (12%).", "adsorption_energy_eV": {"r²SCAN+rVV10": -1.61, "rev-vdW-DF2": -1.37, "RPBE-D3": -1.05, "HSE06-D3": -1.64, "ωB97M-V": -1.65}, "agreement": "The 5 functionals agree on the sign. They span 0.60 eV, or 37% of r²SCAN+rVV10's value.", "lower_product_from_another_start": {"about": "So in r²SCAN+rVV10 the whole adsorbate is at best metastable. The barrier to this wasn't calculated and may be high, and other products may lie lower.", "binding": "It is split into C2H3O2 (bonded to the surface's Y) and H (bonded to the surface's O). Within the adsorbate 1 O–H bond opened.", "energy_from_the_same_zero_eV": {"r²SCAN+rVV10": -3.46, "rev-vdW-DF2": -3.15, "RPBE-D3": -2.9, "HSE06-D3": -3.46, "ωB97M-V": -3.64}}, "log10_of_the_desorption_rate_per_s": {"about": "Only an estimate, which takes the binding energy for the barrier. Its prefactor of 1e16 per second is assumed, and could be off by two or three powers of ten. Each 0.1 eV of error in the energy is about another, and r²SCAN+rVV10 mostly binds too strongly, so the true rate is probably higher, and may lie outside the range. A reaction may come first.", "150 °C": {"r²SCAN+rVV10": -3, "range_over_the_functionals": [-4, 3]}, "300 °C": {"r²SCAN+rVV10": 2, "range_over_the_functionals": [1, 7]}}, "in_r²SCAN+rVV10": {"geometry": {"about": "A bond here is a distance within 0.4 Å of the sum of two covalent radii, or 0.3 Å with H.", "binding": "2 of its O are each bonded to 1 Y of the surface; 1 of its C is bonded to 1 O of the surface.", "bonds_to_the_surface": {"adsorbate O (which had bonds to 1 C) to surface Y (which had bonds to 5 O)": {"ang": [2.27], "bond_index_ICOBI": [0.44]}, "adsorbate O (which had bonds to 1 C and 1 H) to surface Y (which had bonds to 5 O)": {"ang": [2.37], "bond_index_ICOBI": [0.33]}, "adsorbate C (which had bonds to 1 C and 2 O) to surface O (which had bonds to 3 Y)": {"ang": [1.42], "bond_index_ICOBI": [0.91]}}, "height_of_its_lowest_C_over_the_outermost_O_ang": 1.05, "its_most_changed_bonds_free_and_adsorbed_ang": {"C–O": [[1.356, 1.603], [1.203, 1.304]], "C–C": [[1.496, 1.512]], "O–H": [[0.968, 0.961]]}, "largest_move_in_the_slab_but_for_H_ang": {"O": 0.21}, "shortest_distance_to_its_periodic_images_ang": 11.23}, "parts_of_the_energy_eV": {"straining_the_slab": 0.71, "straining_the_adsorbate": 2.73, "joining_the_two_in_those_shapes": -5.05}, "rVV10's_term_within_the_whole_eV": -0.28, "bader_charges_e": {"net_on_the_adsorbate's_atoms": -0.28, "at_its_closest_bonds_before_and_after": {"adsorbate O (which had bonds to 1 C)": [-1.23, -1.32], "adsorbate O (which had bonds to 1 C and 1 H)": [-1.15, -1.14], "surface Y (which had bonds to 5 O)": [2.19, 2.22], "adsorbate C (which had bonds to 1 C and 2 O)": [1.64, 1.53]}}, "dipole_of_the_free_adsorbate_debye": 1.77, "shift_of_the_vacuum_level_on_adsorption_eV": 0.12, "other_relaxed_structures": [{"binding": "2 of its O are each bonded to 1 Y of the surface; 1 of its C is bonded to 1 O of the surface.", "closest_bonds": ["adsorbate O (which had bonds to 1 C) to surface Y (which had bonds to 5 O), 2.24 Å", "adsorbate O (which had bonds to 1 C and 1 H) to surface Y (which had bonds to 6 O), 2.51 Å"], "energy_from_the_same_zero_eV": -1.54}, {"binding": "2 of its O are each bonded to 1 Y of the surface; 1 of its C is bonded to 1 O of the surface; 1 of its C is bonded to 1 Y of the surface.", "closest_bonds": ["adsorbate O (which had bonds to 1 C) to surface Y (which had bonds to 5 O), 2.24 Å", "adsorbate O (which had bonds to 1 C and 1 H) to surface Y (which had bonds to 5 O), 2.50 Å"], "energy_from_the_same_zero_eV": -1.28}], "structure": {"about": "In Å, from the slab's nearest atom, with z along the outward normal.", "cell_ang": [[14.966, 0.0, 0.0], [-7.483, 12.961, 0.0], [0.0, 0.0, 29.0]], "adsorbate": ["C 0.48 0.23 2.36", "C -0.45 -0.33 1.31", "O -0.79 -1.58 1.42", "O -1.76 0.58 1.38", "H 0.63 1.30 2.23", "H 1.44 -0.28 2.27", "H 0.06 0.04 3.35", "H -2.31 0.14 2.04"], "nearest_atoms_of_the_slab": ["O 0.00 0.00 0.00", "Y -0.26 -2.26 -0.68", "Y -1.95 0.93 -0.96", "O 3.18 0.05 -0.08", "O 1.64 3.29 0.25", "O -2.38 -1.28 -1.20", "Y 1.61 1.41 -0.83", "O 1.73 -3.15 -0.25", "O -3.76 2.12 -1.16", "O -0.42 2.45 -1.51", "O -0.66 -4.29 -1.38"]}}, "orbital_levels_from_the_vacuum_eV": {"about": "A thin slab's edges differ from a thick crystal's, and may be those of either face. An empty level within 1.2 eV of the vacuum is left out.", "r²SCAN+rVV10": {"clean_slab_over_the_whole_zone": {"highest_filled": -5.7, "lowest_empty": -2.19}, "free_adsorbate": {"highest_filled": -6.82}, "with_the_adsorbate_on_the_mesh": {"highest_filled": -5.82, "lowest_empty": -2.28, "shares_of_those_on_the_adsorbate": [0.0, 0.02]}}, "HSE06": {"clean_slab_over_the_whole_zone": {"highest_filled": -6.37, "lowest_empty": -1.99}, "free_adsorbate": {"highest_filled": -7.8}, "with_the_adsorbate_on_the_mesh": {"highest_filled": -6.49, "lowest_empty": -2.08, "shares_of_those_on_the_adsorbate": [0.0, 0.02]}}}, "runs_below": "They are those on the slab with its adsorbate, and any that ran out of memory. The references' had like inputs, and are left out with their warnings. The first steps were stopped after six on purpose, which the DFT code can call a failure.", "run_times": ["relaxations with a learned potential, and not DFT (128 atoms): 43 s on one shared H100.", "search for poses with the learned potential PET-MAD-S 1.6.0 and D3 (128 atoms): 1,888 s on 16 vCPUs (AMD EPYC).", "r²SCAN+rVV10 first steps from several poses in the DFT code, 4 runs (128 atoms): 320 to 776 s each on 8 vCPUs (AMD EPYC).", "r²SCAN+rVV10 relaxation, 5 runs (128 atoms): 174 to 1,342 s each on 8 vCPUs (AMD EPYC, Intel Xeon).", "r²SCAN+rVV10 single point, 4 runs (128 atoms): 160 to 257 s each on 16 vCPUs (AMD EPYC).", "rev-vdW-DF2 and RPBE single points, 2 runs (128 atoms): 73 to 91 s each on 8 vCPUs (AMD EPYC).", "HSE06 single point (128 atoms): 26 s on one H100.", "ωB97M-V single point, 2 runs (128 atoms): 38 to 42 s each on one H200.", "HSE06 single point (128 atoms): 26 s on one H200."]}